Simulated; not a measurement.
{"series": "Fluorite oxides with 2 Mg on cation sites and 2 W on cation sites, in a cell of 32 formula units, stress-free", "what_changes": "the host", "about": "These values are gathered from the members' own records, and the series may have further members that aren't given here. A pair of members is compared in the methods that have both. The methods disagree on it if two put it in opposite orders, each by more than any stated margin, and it's otherwise too close to tell if one is within that margin. Signs are counted likewise. A percentage is null where the mean size is within the margin. Agreement between methods doesn't show that they're right.", "quantities": [{"quantity": "the monoclinic (P2₁/c) phase's energy over the polar phase's, in meV per formula unit", "methods_and_checks": ["DFT, from structures that the learned potential PET-MAD proposed. Each semilocal functional has its own relaxations, and any other method is a single point on those of r²SCAN+rVV10. The nearest checks against measurements follow, for r²SCAN+rVV10. The tetragonal phase's energy over the monoclinic's at 0 K, against the heats of that change in hot HfO2 and ZrO2: 28% too high on 2 values (mark 30%); the change is 98% off. This missed our marks. Whether the dopants with which one lab found a high remanent polarisation (Y, La, Sr, Ba, Nd, Sm and Er) favour polar over monoclinic HfO2, at 6.25%, more than those with a low one (Al, Ga, In, Mg, Co and Ni): 42 of 42 pairs go the right way. This met our marks. The order within either group wasn't tested. Which way HfO2's phases move with more Y, Sr, Ba, Mg or Ce, against experiment: 5 of 6 go the right way. This met our marks. The wrong one is Mg's."], "members": [{"member": "Hf0.5Zr0.5O2", "r²SCAN+rVV10": -32.9, "r²SCAN": -48.6, "PBEsol": -49.9, "LDA": -38.3, "HSE06": -58.8}, {"member": "HfO2", "r²SCAN+rVV10": -38.8, "r²SCAN": -55.0, "PBEsol": -54.5, "LDA": -44.1, "HSE06": -62.5}, {"member": "ZrO2", "r²SCAN+rVV10": -28.6, "r²SCAN": -43.5, "PBEsol": -46.2, "LDA": -34.0, "HSE06": -54.8}], "agreement": {"margin": 2.0, "all methods": {"on_each_member's_sign": {"agree": 3, "disagree": 0}, "on_each_pair's_order": {"agree": 3, "disagree": 0}}, "r²SCAN against r²SCAN+rVV10": {"on_each_member's_sign": {"agree": 3, "disagree": 0}, "on_each_pair's_order": {"agree": 3, "disagree": 0}, "mean_difference": -15.6, "mean_absolute_difference_as_percent_of_the_mean_size": 46.7, "mean_absolute_difference_in_changes_between_members_as_percent_of_their_mean_size": 12.7}, "PBEsol against r²SCAN+rVV10": {"on_each_member's_sign": {"agree": 3, "disagree": 0}, "on_each_pair's_order": {"agree": 3, "disagree": 0}, "mean_difference": -16.8, "mean_absolute_difference_as_percent_of_the_mean_size": 50.1, "mean_absolute_difference_in_changes_between_members_as_percent_of_their_mean_size": 18.6}, "LDA against r²SCAN+rVV10": {"on_each_member's_sign": {"agree": 3, "disagree": 0}, "on_each_pair's_order": {"agree": 3, "disagree": 0}, "mean_difference": -5.37, "mean_absolute_difference_as_percent_of_the_mean_size": 16.1, "mean_absolute_difference_in_changes_between_members_as_percent_of_their_mean_size": 1.0}, "HSE06 against r²SCAN+rVV10": {"on_each_member's_sign": {"agree": 3, "disagree": 0}, "on_each_pair's_order": {"agree": 3, "disagree": 0}, "mean_difference": -25.3, "mean_absolute_difference_as_percent_of_the_mean_size": 75.6, "mean_absolute_difference_in_changes_between_members_as_percent_of_their_mean_size": 24.5}}}, {"quantity": "the tetragonal (P4₂/nmc) phase's energy over the polar phase's, in meV per formula unit", "methods_and_checks": ["DFT, from structures that the learned potential PET-MAD proposed. Each semilocal functional has its own relaxations, and any other method is a single point on those of r²SCAN+rVV10. The nearest checks against measurements follow, for r²SCAN+rVV10. The tetragonal phase's energy over the monoclinic's at 0 K, against the heats of that change in hot HfO2 and ZrO2: 28% too high on 2 values (mark 30%); the change is 98% off. This missed our marks. Whether the dopants with which one lab found a high remanent polarisation (Y, La, Sr, Ba, Nd, Sm and Er) favour polar over monoclinic HfO2, at 6.25%, more than those with a low one (Al, Ga, In, Mg, Co and Ni): 42 of 42 pairs go the right way. This met our marks. The order within either group wasn't tested. Which way HfO2's phases move with more Y, Sr, Ba, Mg or Ce, against experiment: 5 of 6 go the right way. This met our marks. The wrong one is Mg's."], "members": [{"member": "Hf0.5Zr0.5O2", "note": "Its own record lists a doubt. The cell that is listed as tetragonal is so only on average. It has distorted with the cell's own period, and only 57% of the Hf and Zr that could have eight bonds keep them. An undistorted tetragonal phase would lie higher.", "r²SCAN+rVV10": 25.5, "r²SCAN": 20.4, "PBEsol": 25.3, "LDA": 27.1, "HSE06": 15.2}, {"member": "HfO2", "note": "Its own record lists a doubt. The cell that is listed as tetragonal is so only on average. It has distorted with the cell's own period, and only 54% of the Hf and Zr that could have eight bonds keep them. An undistorted tetragonal phase would lie higher. In r²SCAN, the tetragonal phase distorted past our own limits for counting it as that phase.", "r²SCAN+rVV10": 41.2, "PBEsol": 38.5, "LDA": 42.0, "HSE06": 27.2}, {"member": "ZrO2", "note": "Its own record lists a doubt. The cell that is listed as tetragonal is so only on average. It has distorted with the cell's own period, and only 68% of the Hf and Zr that could have eight bonds keep them. An undistorted tetragonal phase would lie higher.", "r²SCAN+rVV10": 8.4, "r²SCAN": 4.9, "PBEsol": 10.8, "LDA": 9.7, "HSE06": 3.2}], "agreement": {"margin": 2.0, "all methods": {"on_each_member's_sign": {"agree": 3, "disagree": 0}, "on_each_pair's_order": {"agree": 3, "disagree": 0}}, "PBEsol against r²SCAN+rVV10": {"on_each_member's_sign": {"agree": 3, "disagree": 0}, "on_each_pair's_order": {"agree": 3, "disagree": 0}, "mean_difference": -0.167, "mean_absolute_difference_as_percent_of_the_mean_size": 7.1, "mean_absolute_difference_in_changes_between_members_as_percent_of_their_mean_size": 15.5}, "LDA against r²SCAN+rVV10": {"on_each_member's_sign": {"agree": 3, "disagree": 0}, "on_each_pair's_order": {"agree": 3, "disagree": 0}, "mean_difference": 1.23, "mean_absolute_difference_as_percent_of_the_mean_size": 4.9, "mean_absolute_difference_in_changes_between_members_as_percent_of_their_mean_size": 2.4}, "HSE06 against r²SCAN+rVV10": {"on_each_member's_sign": {"agree": 3, "disagree": 0}, "on_each_pair's_order": {"agree": 3, "disagree": 0}, "mean_difference": -9.83, "mean_absolute_difference_as_percent_of_the_mean_size": 39.3, "mean_absolute_difference_in_changes_between_members_as_percent_of_their_mean_size": 26.8}, "r²SCAN against r²SCAN+rVV10": {"on_each_member's_sign": {"agree": 2, "disagree": 0}, "on_each_pair's_order": {"agree": 1, "disagree": 0}, "mean_difference": -4.3, "mean_absolute_difference_as_percent_of_the_mean_size": 25.4, "mean_absolute_difference_in_changes_between_members_as_percent_of_their_mean_size": 9.4}}}, {"quantity": "the polar phase's gap, in eV", "methods_and_checks": ["DFT, from structures that the learned potential PET-MAD proposed. Each semilocal functional has its own relaxations, and any other method is a single point on those of r²SCAN+rVV10. The gap counts a defect's level. The nearest checks against measurements follow. The HSE06 gap, against a film of Hf0.5Zr0.5O2: 6% too high on 1 value (mark 10%). This met our marks."], "members": [{"member": "Hf0.5Zr0.5O2", "r²SCAN+rVV10": 2.92, "r²SCAN": 2.96, "PBEsol": 2.57, "LDA": 2.54, "HSE06": 3.98}, {"member": "HfO2", "r²SCAN+rVV10": 2.88, "r²SCAN": 2.91, "PBEsol": 2.53, "LDA": 2.5, "HSE06": 3.94}, {"member": "ZrO2", "r²SCAN+rVV10": 2.98, "r²SCAN": 3.01, "PBEsol": 2.61, "LDA": 2.58, "HSE06": 4.03}], "agreement": {"margin": 0.03, "all methods": {"on_each_member's_sign": {"agree": 3, "disagree": 0}, "on_each_pair's_order": {"agree": 3, "disagree": 0}}, "r²SCAN against r²SCAN+rVV10": {"on_each_member's_sign": {"agree": 3, "disagree": 0}, "on_each_pair's_order": {"agree": 3, "disagree": 0}, "mean_difference": 0.0333, "mean_absolute_difference_as_percent_of_the_mean_size": 1.1, "mean_absolute_difference_in_changes_between_members_as_percent_of_their_mean_size": 10.0}, "PBEsol against r²SCAN+rVV10": {"on_each_member's_sign": {"agree": 3, "disagree": 0}, "on_each_pair's_order": {"agree": 3, "disagree": 0}, "mean_difference": -0.357, "mean_absolute_difference_as_percent_of_the_mean_size": 12.2, "mean_absolute_difference_in_changes_between_members_as_percent_of_their_mean_size": 20.0}, "LDA against r²SCAN+rVV10": {"on_each_member's_sign": {"agree": 3, "disagree": 0}, "on_each_pair's_order": {"agree": 3, "disagree": 0}, "mean_difference": -0.387, "mean_absolute_difference_as_percent_of_the_mean_size": 13.2, "mean_absolute_difference_in_changes_between_members_as_percent_of_their_mean_size": 20.0}, "HSE06 against r²SCAN+rVV10": {"on_each_member's_sign": {"agree": 3, "disagree": 0}, "on_each_pair's_order": {"agree": 3, "disagree": 0}, "mean_difference": 1.06, "mean_absolute_difference_as_percent_of_the_mean_size": 36.1, "mean_absolute_difference_in_changes_between_members_as_percent_of_their_mean_size": 10.0}}}, {"quantity": "the barrier to uniform reversal by the tetragonal structure, in meV per formula unit", "methods_and_checks": ["DFT, from structures that the learned potential PET-MAD proposed. Each semilocal functional has its own relaxations, and any other method is a single point on those of r²SCAN+rVV10. A barrier is its top over the starting state, so it leaves out the larger climb from any lower structure on the way. Barriers have no measured values. The nearest checks against measurements follow, for r²SCAN+rVV10. The steepest slope of a uniform reversal's energy against its polarisation, on the route where it's least, against the coercive fields along c of (111) HfO2 films with Ce, Y or Zr: 7.7 times as large on 5 values (mark 50%). This missed our marks. Films switch by nuclei and moving walls."], "members": [{"member": "Hf0.5Zr0.5O2", "r²SCAN+rVV10": 44.9, "r²SCAN": 40.1, "PBEsol": 43.4, "LDA": 43.9, "HSE06": 37.3}, {"member": "HfO2", "note": "Its own record lists a doubt. In r²SCAN the band by the tetragonal structure settled on another way than in r²SCAN+rVV10, so its top (61.4 meV per formula unit) isn't counted as this route's barrier.", "r²SCAN+rVV10": 64.6, "PBEsol": 60.5, "LDA": 63.2, "HSE06": 55.6}, {"member": "ZrO2", "r²SCAN+rVV10": 31.1, "r²SCAN": 29.6, "PBEsol": 31.5, "LDA": 30.6, "HSE06": 28.0}], "agreement": {"margin": 2.0, "all methods": {"on_each_member's_sign": {"agree": 3, "disagree": 0}, "on_each_pair's_order": {"agree": 3, "disagree": 0}}, "PBEsol against r²SCAN+rVV10": {"on_each_member's_sign": {"agree": 3, "disagree": 0}, "on_each_pair's_order": {"agree": 3, "disagree": 0}, "mean_difference": -1.73, "mean_absolute_difference_as_percent_of_the_mean_size": 4.3, "mean_absolute_difference_in_changes_between_members_as_percent_of_their_mean_size": 13.4}, "LDA against r²SCAN+rVV10": {"on_each_member's_sign": {"agree": 3, "disagree": 0}, "on_each_pair's_order": {"agree": 3, "disagree": 0}, "mean_difference": -0.967, "mean_absolute_difference_as_percent_of_the_mean_size": 2.1, "mean_absolute_difference_in_changes_between_members_as_percent_of_their_mean_size": 2.7}, "HSE06 against r²SCAN+rVV10": {"on_each_member's_sign": {"agree": 3, "disagree": 0}, "on_each_pair's_order": {"agree": 3, "disagree": 0}, "mean_difference": -6.57, "mean_absolute_difference_as_percent_of_the_mean_size": 14.0, "mean_absolute_difference_in_changes_between_members_as_percent_of_their_mean_size": 17.6}, "r²SCAN against r²SCAN+rVV10": {"on_each_member's_sign": {"agree": 2, "disagree": 0}, "on_each_pair's_order": {"agree": 1, "disagree": 0}, "mean_difference": -3.15, "mean_absolute_difference_as_percent_of_the_mean_size": 8.3, "mean_absolute_difference_in_changes_between_members_as_percent_of_their_mean_size": 23.9}}}, {"quantity": "the barrier to uniform reversal across the cation planes, in meV per formula unit", "methods_and_checks": ["DFT, from structures that the learned potential PET-MAD proposed. Each semilocal functional has its own relaxations, and any other method is a single point on those of r²SCAN+rVV10. A barrier is its top over the starting state, so it leaves out the larger climb from any lower structure on the way. Barriers have no measured values. The nearest checks against measurements follow, for r²SCAN+rVV10. The steepest slope of a uniform reversal's energy against its polarisation, on the route where it's least, against the coercive fields along c of (111) HfO2 films with Ce, Y or Zr: 7.7 times as large on 5 values (mark 50%). This missed our marks. Films switch by nuclei and moving walls."], "members": [{"member": "Hf0.5Zr0.5O2", "r²SCAN+rVV10": 134.5, "r²SCAN": 146.6, "PBEsol": 137.1, "LDA": 134.2, "HSE06": 163.2}, {"member": "HfO2", "r²SCAN+rVV10": 149.7, "r²SCAN": 161.9, "PBEsol": 151.7, "LDA": 149.1, "HSE06": 177.4}, {"member": "ZrO2", "r²SCAN+rVV10": 116.2, "r²SCAN": 128.1, "PBEsol": 121.5, "LDA": 118.5, "HSE06": 147.6}], "agreement": {"margin": 2.0, "all methods": {"on_each_member's_sign": {"agree": 3, "disagree": 0}, "on_each_pair's_order": {"agree": 3, "disagree": 0}}, "r²SCAN against r²SCAN+rVV10": {"on_each_member's_sign": {"agree": 3, "disagree": 0}, "on_each_pair's_order": {"agree": 3, "disagree": 0}, "mean_difference": 12.1, "mean_absolute_difference_as_percent_of_the_mean_size": 9.0, "mean_absolute_difference_in_changes_between_members_as_percent_of_their_mean_size": 0.9}, "PBEsol against r²SCAN+rVV10": {"on_each_member's_sign": {"agree": 3, "disagree": 0}, "on_each_pair's_order": {"agree": 3, "disagree": 0}, "mean_difference": 3.3, "mean_absolute_difference_as_percent_of_the_mean_size": 2.5, "mean_absolute_difference_in_changes_between_members_as_percent_of_their_mean_size": 9.9}, "LDA against r²SCAN+rVV10": {"on_each_member's_sign": {"agree": 3, "disagree": 0}, "on_each_pair's_order": {"agree": 3, "disagree": 0}, "mean_difference": 0.467, "mean_absolute_difference_as_percent_of_the_mean_size": 0.8, "mean_absolute_difference_in_changes_between_members_as_percent_of_their_mean_size": 8.7}, "HSE06 against r²SCAN+rVV10": {"on_each_member's_sign": {"agree": 3, "disagree": 0}, "on_each_pair's_order": {"agree": 3, "disagree": 0}, "mean_difference": 29.3, "mean_absolute_difference_as_percent_of_the_mean_size": 21.9, "mean_absolute_difference_in_changes_between_members_as_percent_of_their_mean_size": 11.0}}}, {"quantity": "the barrier on the lowest free path found, in meV per formula unit", "methods_and_checks": ["DFT, from structures that the learned potential PET-MAD proposed. Each semilocal functional has its own relaxations, and any other method is a single point on those of r²SCAN+rVV10. A barrier is its top over the starting state, so it leaves out the larger climb from any lower structure on the way. On a free path the rows of atoms needn't reverse in step, so its barrier depends on the cell's size. The main method is r²SCAN+rVV10. The other methods have only the saddle that is highest in the main one. Barriers have no measured values. The nearest checks against measurements follow, for r²SCAN+rVV10. The steepest slope of a uniform reversal's energy against its polarisation, on the route where it's least, against the coercive fields along c of (111) HfO2 films with Ce, Y or Zr: 7.7 times as large on 5 values (mark 50%). This missed our marks. Films switch by nuclei and moving walls."], "members": [{"member": "Hf0.5Zr0.5O2", "r²SCAN+rVV10": 35.6, "r²SCAN": 29.1, "PBEsol": 34.5, "LDA": 36.7, "HSE06": 26.1}, {"member": "HfO2", "r²SCAN+rVV10": 51.2, "PBEsol": 46.8, "LDA": 48.2}, {"member": "ZrO2", "note": "Its own record lists a doubt. On the free path HSE06 has only a point at the r²SCAN+rVV10 top, and is much lower there. Its own top may lie elsewhere on that path and be higher.", "r²SCAN+rVV10": 19.7, "r²SCAN": 11.9, "PBEsol": 21.9, "LDA": 22.6, "HSE06": 8.5}]}, {"quantity": "the polarisation that reverses by the tetragonal structure, in μC/cm²", "methods_and_checks": ["DFT, from structures that the learned potential PET-MAD proposed. Each semilocal functional has its own relaxations, and any other method is a single point on those of r²SCAN+rVV10. The nearest checks against measurements follow, for r²SCAN+rVV10. The polarisation by the tetragonal route, against spontaneous ones inferred from Y-doped HfO2 films: 12% off on 3 values (mark 20%). This met our marks. That polarisation, against √3 times the remanent one of (111) HfO2 films with Ce, Y or Zr: 2.1 times as large on 5 values (mark 20%); the changes are 46% off; 2 of 2 go the right way. This missed our marks. A remanent value counts only the part of a film that is polar and switches."], "members": [{"member": "Hf0.5Zr0.5O2", "r²SCAN+rVV10": 53.1, "r²SCAN": 50.4, "PBEsol": 53.5, "LDA": 56.2}, {"member": "HfO2", "r²SCAN+rVV10": 53.6, "r²SCAN": 51.0, "PBEsol": 53.8, "LDA": 56.6}, {"member": "ZrO2", "r²SCAN+rVV10": 52.7, "r²SCAN": 49.8, "PBEsol": 53.4, "LDA": 55.9}], "agreement": {"margin": 0.3, "all methods": {"on_each_member's_sign": {"agree": 3, "disagree": 0}, "on_each_pair's_order": {"agree": 1, "disagree": 0, "too_close_to_tell": 2}}, "r²SCAN against r²SCAN+rVV10": {"on_each_member's_sign": {"agree": 3, "disagree": 0}, "on_each_pair's_order": {"agree": 3, "disagree": 0}, "mean_difference": -2.73, "mean_absolute_difference_as_percent_of_the_mean_size": 5.1, "mean_absolute_difference_in_changes_between_members_as_percent_of_their_mean_size": 33.3}, "PBEsol against r²SCAN+rVV10": {"on_each_member's_sign": {"agree": 3, "disagree": 0}, "on_each_pair's_order": {"agree": 1, "disagree": 0, "too_close_to_tell": 2}, "mean_difference": 0.433, "mean_absolute_difference_as_percent_of_the_mean_size": 0.8, "mean_absolute_difference_in_changes_between_members_as_percent_of_their_mean_size": 55.6}, "LDA against r²SCAN+rVV10": {"on_each_member's_sign": {"agree": 3, "disagree": 0}, "on_each_pair's_order": {"agree": 2, "disagree": 0, "too_close_to_tell": 1}, "mean_difference": 3.1, "mean_absolute_difference_as_percent_of_the_mean_size": 5.8, "mean_absolute_difference_in_changes_between_members_as_percent_of_their_mean_size": 22.2}}}, {"quantity": "the polarisation that reverses across the cation planes, in μC/cm²", "methods_and_checks": ["DFT, from structures that the learned potential PET-MAD proposed. Each semilocal functional has its own relaxations, and any other method is a single point on those of r²SCAN+rVV10. The nearest checks against measurements follow, for r²SCAN+rVV10. The polarisation by the tetragonal route, against spontaneous ones inferred from Y-doped HfO2 films: 12% off on 3 values (mark 20%). This met our marks. That polarisation, against √3 times the remanent one of (111) HfO2 films with Ce, Y or Zr: 2.1 times as large on 5 values (mark 20%); the changes are 46% off; 2 of 2 go the right way. This missed our marks. A remanent value counts only the part of a film that is polar and switches."], "members": [{"member": "Hf0.5Zr0.5O2", "r²SCAN+rVV10": 68.8, "r²SCAN": 70.8, "PBEsol": 68.6, "LDA": 68.1}, {"member": "HfO2", "r²SCAN+rVV10": 69.3, "r²SCAN": 71.1, "PBEsol": 69.2, "LDA": 68.6}, {"member": "ZrO2", "r²SCAN+rVV10": 68.5, "r²SCAN": 70.7, "PBEsol": 68.3, "LDA": 67.8}], "agreement": {"margin": 0.3, "all methods": {"on_each_member's_sign": {"agree": 3, "disagree": 0}, "on_each_pair's_order": {"agree": 1, "disagree": 0, "too_close_to_tell": 2}}, "r²SCAN against r²SCAN+rVV10": {"on_each_member's_sign": {"agree": 3, "disagree": 0}, "on_each_pair's_order": {"agree": 1, "disagree": 0, "too_close_to_tell": 2}, "mean_difference": 2.0, "mean_absolute_difference_as_percent_of_the_mean_size": 2.9, "mean_absolute_difference_in_changes_between_members_as_percent_of_their_mean_size": 50.0}, "PBEsol against r²SCAN+rVV10": {"on_each_member's_sign": {"agree": 3, "disagree": 0}, "on_each_pair's_order": {"agree": 2, "disagree": 0, "too_close_to_tell": 1}, "mean_difference": -0.167, "mean_absolute_difference_as_percent_of_the_mean_size": 0.2, "mean_absolute_difference_in_changes_between_members_as_percent_of_their_mean_size": 12.5}, "LDA against r²SCAN+rVV10": {"on_each_member's_sign": {"agree": 3, "disagree": 0}, "on_each_pair's_order": {"agree": 2, "disagree": 0, "too_close_to_tell": 1}, "mean_difference": -0.7, "mean_absolute_difference_as_percent_of_the_mean_size": 1.0, "mean_absolute_difference_in_changes_between_members_as_percent_of_their_mean_size": 0.0}}}]}